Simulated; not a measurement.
{"formula": "Y2Au5F21", "space_group": "P2/c", "property": "infrared spectrum", "method": {"name": "r²SCAN, from the harmonic vibrations at Γ and the Born charges", "program": "dft", "known_error": "In our tests of r²SCAN on 200 measured infrared and Raman lines of 41 crystals, half of the frequencies were within 1.6% and nine in ten within 7%, soft ones worst, but no intensity was compared with a measurement."}, "notes": ["By symmetry, the optical modes are 40Ag + 41Bg, seen in Raman spectra alone; and 42Au + 42Bu, seen in infrared spectra alone.", "Only a few kinds of bond are examined in naming a mode's motion, so it may also stretch others.", "The lines are at their harmonic, transverse frequencies, and a negative one is imaginary. Stability away from Γ wasn't calculated. Intensities are areas, averaged over directions and for a mole of the formula as it's written. A relative one has the largest as 100, and is null where symmetry forbids the line. Brackets give the direction of the field that is absorbed. Only the main shares of the kinetic energy are given.", "The values leave out spin–orbit coupling.", "The remaining notes are on the crystal's structure and ground state.", "In our tests on compounds of Rh, Ir, Pd, Pt or Au with oxygen or a halogen, the gap in r²SCAN was typically 30 to 50% narrower than HSE06's, which may itself be too wide.", "With spin–orbit coupling a gap in r²SCAN is usually too narrow, so it needn't be nearer the real one than the gap without."], "caution": "Some of these results are doubtful; see the notes after them.", "values": {"infrared_active_lines": 84, "strongest_line_cm-1": 569, "its_intensity_km_per_mol": 886, "total_intensity_km_per_mol": 6722, "highest_polar_longitudinal_frequency_cm-1": 659, "lines": [{"frequency_cm-1": -10, "symmetry": "Bg", "relative_intensity": null, "raman_active": true, "kinetic_energy": "F 69%, Au 29%", "motion": "turns AuF₄ groups"}, {"frequency_cm-1": 23, "symmetry": "Au (∥ b)", "relative_intensity": 0, "raman_active": false, "kinetic_energy": "F 68%, Au 30%"}, {"frequency_cm-1": 25, "symmetry": "Bu (⊥ b)", "relative_intensity": 0, "raman_active": false, "kinetic_energy": "Au 52%, F 47%", "motion": "shifts AuF₄ groups"}, {"frequency_cm-1": 32, "symmetry": "Bg", "relative_intensity": null, "raman_active": true, "kinetic_energy": "Au 61%, F 38%", "motion": "shifts AuF₄ groups"}, {"frequency_cm-1": 33, "symmetry": "Ag", "relative_intensity": null, "raman_active": true, "kinetic_energy": "Au 61%, F 38%", "motion": "shifts AuF₄ groups"}, {"frequency_cm-1": 37, "symmetry": "Bg", "relative_intensity": null, "raman_active": true, "kinetic_energy": "Au 62%, F 37%", "motion": "shifts AuF₄ groups"}, {"frequency_cm-1": 38, "symmetry": "Bu (⊥ b)", "relative_intensity": 0, "raman_active": false, "kinetic_energy": "Au 58%, F 37%", "motion": "shifts AuF₄ groups"}, {"frequency_cm-1": 40, "symmetry": "Au (∥ b)", "relative_intensity": 0, "raman_active": false, "kinetic_energy": "Au 54%, F 38%", "motion": "shifts AuF₄ groups"}, {"frequency_cm-1": 42, "symmetry": "Bu (⊥ b)", "relative_intensity": 0, "raman_active": false, "kinetic_energy": "Au 57%, F 32%", "motion": "shifts AuF₄ groups"}, {"frequency_cm-1": 48, "symmetry": "Au (∥ b)", "relative_intensity": 0, "raman_active": false, "kinetic_energy": "F 54%, Au 44%", "motion": "shifts AuF₄ groups"}, {"frequency_cm-1": 48, "symmetry": "Bg", "relative_intensity": null, "raman_active": true, "kinetic_energy": "Au 58%, F 41%", "motion": "shifts AuF₄ groups"}, {"frequency_cm-1": 54, "symmetry": "Ag", "relative_intensity": null, "raman_active": true, "kinetic_energy": "Au 56%, F 42%", "motion": "shifts AuF₄ groups"}, {"frequency_cm-1": 57, "symmetry": "Bu (⊥ b)", "relative_intensity": 0, "raman_active": false, "kinetic_energy": "Au 51%, F 45%", "motion": "shifts AuF₄ groups"}, {"frequency_cm-1": 58, "symmetry": "Ag", "relative_intensity": null, "raman_active": true, "kinetic_energy": "Au 63%, F 35%", "motion": "shifts AuF₄ groups"}, {"frequency_cm-1": 63, "symmetry": "Au (∥ b)", "relative_intensity": 0, "raman_active": false, "kinetic_energy": "F 62%, Au 36%"}, {"frequency_cm-1": 63, "symmetry": "Bg", "relative_intensity": null, "raman_active": true, "kinetic_energy": "F 69%, Au 30%", "motion": "turns AuF₄ groups"}, {"frequency_cm-1": 65, "symmetry": "Ag", "relative_intensity": null, "raman_active": true, "kinetic_energy": "F 67%, Au 29%", "motion": "turns AuF₄ groups"}, {"frequency_cm-1": 71, "symmetry": "Bg", "relative_intensity": null, "raman_active": true, "kinetic_energy": "Au 59%, F 40%", "motion": "shifts AuF₄ groups"}, {"frequency_cm-1": 71, "symmetry": "Au (∥ b)", "relative_intensity": 0, "raman_active": false, "kinetic_energy": "Au 58%, F 36%", "motion": "shifts AuF₄ groups"}, {"frequency_cm-1": 72, "symmetry": "Bu (⊥ b)", "relative_intensity": 0, "raman_active": false, "kinetic_energy": "F 51%, Au 48%", "motion": "shifts AuF₄ groups"}, {"frequency_cm-1": 72, "symmetry": "Ag", "relative_intensity": null, "raman_active": true, "kinetic_energy": "Au 58%, F 40%", "motion": "shifts AuF₄ groups"}, {"frequency_cm-1": 73, "symmetry": "Bu (⊥ b)", "relative_intensity": 0, "raman_active": false, "kinetic_energy": "F 59%, Au 41%"}, {"frequency_cm-1": 75, "symmetry": "Bg", "relative_intensity": null, "raman_active": true, "kinetic_energy": "Au 66%, F 29%", "motion": "shifts AuF₄ groups"}, {"frequency_cm-1": 76, "symmetry": "Au (∥ b)", "relative_intensity": 0, "raman_active": false, "kinetic_energy": "Au 72%, F 27%", "motion": "shifts AuF₄ groups"}, {"frequency_cm-1": 77, "symmetry": "Bu (⊥ b)", "relative_intensity": 0, "raman_active": false, "kinetic_energy": "F 75%, Au 19%", "motion": "turns AuF₄ groups"}, {"frequency_cm-1": 78, "symmetry": "Ag", "relative_intensity": null, "raman_active": true, "kinetic_energy": "Au 70%, F 23%", "motion": "shifts AuF₄ groups"}, {"frequency_cm-1": 80, "symmetry": "Bg", "relative_intensity": null, "raman_active": true, "kinetic_energy": "Au 68%, F 29%", "motion": "shifts AuF₄ groups"}, {"frequency_cm-1": 84, "symmetry": "Bu (⊥ b)", "relative_intensity": 0, "raman_active": false, "kinetic_energy": "F 57%, Au 43%"}, {"frequency_cm-1": 87, "symmetry": "Ag", "relative_intensity": null, "raman_active": true, "kinetic_energy": "Au 71%, F 26%", "motion": "shifts AuF₄ groups"}, {"frequency_cm-1": 88, "symmetry": "Bg", "relative_intensity": null, "raman_active": true, "kinetic_energy": "F 60%, Au 37%"}, {"frequency_cm-1": 89, "symmetry": "Ag", "relative_intensity": null, "raman_active": true, "kinetic_energy": "F 54%, Au 42%"}, {"frequency_cm-1": 92, "symmetry": "Au (∥ b)", "relative_intensity": 0, "raman_active": false, "kinetic_energy": "Au 52%, F 48%", "motion": "shifts AuF₄ groups"}, {"frequency_cm-1": 95, "symmetry": "Bg", "relative_intensity": null, "raman_active": true, "kinetic_energy": "F 56%, Au 43%"}, {"frequency_cm-1": 96, "symmetry": "Bu (⊥ b)", "relative_intensity": 0, "raman_active": false, "kinetic_energy": "F 69%, Au 28%"}, {"frequency_cm-1": 98, "symmetry": "Au (∥ b)", "relative_intensity": 0, "raman_active": false, "kinetic_energy": "F 57%, Au 41%"}, {"frequency_cm-1": 106, "symmetry": "Bg", "relative_intensity": null, "raman_active": true, "kinetic_energy": "Au 56%, F 43%", "motion": "shifts AuF₄ groups"}, {"frequency_cm-1": 110, "symmetry": "Bu (⊥ b)", "relative_intensity": 1, "raman_active": false, "kinetic_energy": "F 79%", "motion": "turns AuF₄ groups"}, {"frequency_cm-1": 114, "symmetry": "Ag", "relative_intensity": null, "raman_active": true, "kinetic_energy": "F 85%", "motion": "turns AuF₄ groups"}, {"frequency_cm-1": 115, "symmetry": "Au (∥ b)", "relative_intensity": 0, "raman_active": false, "kinetic_energy": "F 71%, Au 19%", "motion": "turns AuF₄ groups"}, {"frequency_cm-1": 117, "symmetry": "Ag", "relative_intensity": null, "raman_active": true, "kinetic_energy": "F 56%, Au 42%"}, {"frequency_cm-1": 118, "symmetry": "Au (∥ b)", "relative_intensity": 0, "raman_active": false, "kinetic_energy": "F 73%, Au 17%"}, {"frequency_cm-1": 119, "symmetry": "Bg", "relative_intensity": null, "raman_active": true, "kinetic_energy": "F 79%", "motion": "turns AuF₄ groups"}, {"frequency_cm-1": 120, "symmetry": "Ag", "relative_intensity": null, "raman_active": true, "kinetic_energy": "F 83%", "motion": "turns AuF₄ groups"}, {"frequency_cm-1": 122, "symmetry": "Bu (⊥ b)", "relative_intensity": 0, "raman_active": false, "kinetic_energy": "F 78%", "motion": "turns AuF₄ groups"}, {"frequency_cm-1": 126, "symmetry": "Au (∥ b)", "relative_intensity": 7, "raman_active": false, "kinetic_energy": "F 64%, Y 19%, Au 17%"}, {"frequency_cm-1": 130, "symmetry": "Bg", "relative_intensity": null, "raman_active": true, "kinetic_energy": "F 81%", "motion": "turns AuF₄ groups"}, {"frequency_cm-1": 131, "symmetry": "Bu (⊥ b)", "relative_intensity": 0, "raman_active": false, "kinetic_energy": "F 78%", "motion": "turns AuF₄ groups"}, {"frequency_cm-1": 133, "symmetry": "Au (∥ b)", "relative_intensity": 2, "raman_active": false, "kinetic_energy": "F 79%"}, {"frequency_cm-1": 136, "symmetry": "Ag", "relative_intensity": null, "raman_active": true, "kinetic_energy": "F 85%", "motion": "turns AuF₄ groups"}, {"frequency_cm-1": 138, "symmetry": "Bu (⊥ b)", "relative_intensity": 0, "raman_active": false, "kinetic_energy": "F 80%", "motion": "turns AuF₄ groups"}, {"frequency_cm-1": 145, "symmetry": "Bu (⊥ b)", "relative_intensity": 0, "raman_active": false, "kinetic_energy": "F 88%", "motion": "turns AuF₄ groups"}, {"frequency_cm-1": 145, "symmetry": "Bg", "relative_intensity": null, "raman_active": true, "kinetic_energy": "F 86%", "motion": "turns AuF₄ groups"}, {"frequency_cm-1": 146, "symmetry": "Au (∥ b)", "relative_intensity": 4, "raman_active": false, "kinetic_energy": "F 75%, Y 18%"}, {"frequency_cm-1": 148, "symmetry": "Ag", "relative_intensity": null, "raman_active": true, "kinetic_energy": "F 89%", "motion": "turns AuF₄ groups"}, {"frequency_cm-1": 150, "symmetry": "Bg", "relative_intensity": null, "raman_active": true, "kinetic_energy": "F 90%", "motion": "turns AuF₄ groups"}, {"frequency_cm-1": 152, "symmetry": "Ag", "relative_intensity": null, "raman_active": true, "kinetic_energy": "F 81%, Y 17%", "motion": "turns AuF₄ groups"}, {"frequency_cm-1": 153, "symmetry": "Bu (⊥ b)", "relative_intensity": 0, "raman_active": false, "kinetic_energy": "F 83%"}, {"frequency_cm-1": 153, "symmetry": "Au (∥ b)", "relative_intensity": 3, "raman_active": false, "kinetic_energy": "F 84%", "motion": "turns AuF₄ groups"}, {"frequency_cm-1": 158, "symmetry": "Bg", "relative_intensity": null, "raman_active": true, "kinetic_energy": "F 60%, Y 28%"}, {"frequency_cm-1": 159, "symmetry": "Bu (⊥ b)", "relative_intensity": 9, "raman_active": false, "kinetic_energy": "Y 44%, F 42%"}, {"frequency_cm-1": 160, "symmetry": "Au (∥ b)", "relative_intensity": 0, "raman_active": false, "kinetic_energy": "F 76%, Y 17%"}, {"frequency_cm-1": 162, "symmetry": "Bu (⊥ b)", "relative_intensity": 0, "raman_active": false, "kinetic_energy": "F 81%"}, {"frequency_cm-1": 171, "symmetry": "Au (∥ b)", "relative_intensity": 8, "raman_active": false, "kinetic_energy": "F 61%, Y 27%"}, {"frequency_cm-1": 174, "symmetry": "Bg", "relative_intensity": null, "raman_active": true, "kinetic_energy": "Y 54%, F 44%"}, {"frequency_cm-1": 175, "symmetry": "Ag", "relative_intensity": null, "raman_active": true, "kinetic_energy": "F 60%, Y 31%"}, {"frequency_cm-1": 179, "symmetry": "Ag", "relative_intensity": null, "raman_active": true, "kinetic_energy": "Y 63%, F 32%"}, {"frequency_cm-1": 186, "symmetry": "Bg", "relative_intensity": null, "raman_active": true, "kinetic_energy": "Y 63%, F 31%"}, {"frequency_cm-1": 190, "symmetry": "Bu (⊥ b)", "relative_intensity": 27, "raman_active": false, "kinetic_energy": "Y 50%, F 39%"}, {"frequency_cm-1": 194, "symmetry": "Bu (⊥ b)", "relative_intensity": 8, "raman_active": false, "kinetic_energy": "F 64%, Y 30%"}, {"frequency_cm-1": 196, "symmetry": "Au (∥ b)", "relative_intensity": 6, "raman_active": false, "kinetic_energy": "F 68%, Y 26%", "motion": "bends AuF₄ groups"}, {"frequency_cm-1": 196, "symmetry": "Ag", "relative_intensity": null, "raman_active": true, "kinetic_energy": "F 59%, Y 35%"}, {"frequency_cm-1": 196, "symmetry": "Au (∥ b)", "relative_intensity": 2, "raman_active": false, "kinetic_energy": "F 89%", "motion": "bends AuF₄ groups"}, {"frequency_cm-1": 203, "symmetry": "Bg", "relative_intensity": null, "raman_active": true, "kinetic_energy": "F 91%", "motion": "bends AuF₄ groups"}, {"frequency_cm-1": 211, "symmetry": "Bg", "relative_intensity": null, "raman_active": true, "kinetic_energy": "F 80%", "motion": "bends AuF₄ groups"}, {"frequency_cm-1": 212, "symmetry": "Bu (⊥ b)", "relative_intensity": 18, "raman_active": false, "kinetic_energy": "F 67%, Y 28%"}, {"frequency_cm-1": 213, "symmetry": "Ag", "relative_intensity": null, "raman_active": true, "kinetic_energy": "F 81%, Y 17%", "motion": "bends AuF₄ groups"}, {"frequency_cm-1": 214, "symmetry": "Ag", "relative_intensity": null, "raman_active": true, "kinetic_energy": "F 87%", "motion": "bends AuF₄ groups"}, {"frequency_cm-1": 215, "symmetry": "Au (∥ b)", "relative_intensity": 12, "raman_active": false, "kinetic_energy": "F 59%, Y 38%"}, {"frequency_cm-1": 222, "symmetry": "Ag", "relative_intensity": null, "raman_active": true, "kinetic_energy": "F 93%", "motion": "bends AuF₄ groups"}, {"frequency_cm-1": 224, "symmetry": "Au (∥ b)", "relative_intensity": 2, "raman_active": false, "kinetic_energy": "F 91%", "motion": "bends AuF₄ groups"}, {"frequency_cm-1": 224, "symmetry": "Bg", "relative_intensity": null, "raman_active": true, "kinetic_energy": "F 68%, Y 22%", "motion": "bends AuF₄ groups"}, {"frequency_cm-1": 225, "symmetry": "Au (∥ b)", "relative_intensity": 0, "raman_active": false, "kinetic_energy": "F 92%", "motion": "bends AuF₄ groups"}, {"frequency_cm-1": 225, "symmetry": "Bu (⊥ b)", "relative_intensity": 46, "raman_active": false, "kinetic_energy": "F 78%", "motion": "bends AuF₄ groups"}, {"frequency_cm-1": 228, "symmetry": "Bg", "relative_intensity": null, "raman_active": true, "kinetic_energy": "F 69%, Y 20%", "motion": "bends AuF₄ groups"}, {"frequency_cm-1": 230, "symmetry": "Ag", "relative_intensity": null, "raman_active": true, "kinetic_energy": "F 84%", "motion": "bends AuF₄ groups"}, {"frequency_cm-1": 233, "symmetry": "Bu (⊥ b)", "relative_intensity": 9, "raman_active": false, "kinetic_energy": "F 88%", "motion": "bends AuF₄ groups"}, {"frequency_cm-1": 233, "symmetry": "Au (∥ b)", "relative_intensity": 0, "raman_active": false, "kinetic_energy": "F 96%", "motion": "bends AuF₄ groups"}, {"frequency_cm-1": 236, "symmetry": "Bg", "relative_intensity": null, "raman_active": true, "kinetic_energy": "F 90%", "motion": "bends AuF₄ groups"}, {"frequency_cm-1": 237, "symmetry": "Bu (⊥ b)", "relative_intensity": 1, "raman_active": false, "kinetic_energy": "F 89%", "motion": "bends AuF₄ groups"}, {"frequency_cm-1": 237, "symmetry": "Ag", "relative_intensity": null, "raman_active": true, "kinetic_energy": "F 82%", "motion": "bends AuF₄ groups"}, {"frequency_cm-1": 238, "symmetry": "Au (∥ b)", "relative_intensity": 4, "raman_active": false, "kinetic_energy": "F 82%", "motion": "bends AuF₄ groups"}, {"frequency_cm-1": 246, "symmetry": "Ag", "relative_intensity": null, "raman_active": true, "kinetic_energy": "F 88%", "motion": "bends AuF₄ groups"}, {"frequency_cm-1": 246, "symmetry": "Bg", "relative_intensity": null, "raman_active": true, "kinetic_energy": "F 82%", "motion": "bends AuF₄ groups"}, {"frequency_cm-1": 249, "symmetry": "Bu (⊥ b)", "relative_intensity": 10, "raman_active": false, "kinetic_energy": "F 85%", "motion": "bends AuF₄ groups"}, {"frequency_cm-1": 251, "symmetry": "Au (∥ b)", "relative_intensity": 10, "raman_active": false, "kinetic_energy": "F 89%", "motion": "bends AuF₄ groups"}, {"frequency_cm-1": 253, "symmetry": "Bu (⊥ b)", "relative_intensity": 10, "raman_active": false, "kinetic_energy": "F 90%", "motion": "bends AuF₄ groups"}, {"frequency_cm-1": 254, "symmetry": "Au (∥ b)", "relative_intensity": 0, "raman_active": false, "kinetic_energy": "F 73%, Y 16%", "motion": "bends AuF₄ groups"}, {"frequency_cm-1": 255, "symmetry": "Bu (⊥ b)", "relative_intensity": 18, "raman_active": false, "kinetic_energy": "F 87%", "motion": "bends AuF₄ groups"}, {"frequency_cm-1": 256, "symmetry": "Bg", "relative_intensity": null, "raman_active": true, "kinetic_energy": "F 91%", "motion": "bends AuF₄ groups"}, {"frequency_cm-1": 258, "symmetry": "Ag", "relative_intensity": null, "raman_active": true, "kinetic_energy": "F 64%, Y 34%", "motion": "stretches Y–F"}, {"frequency_cm-1": 258, "symmetry": "Au (∥ b)", "relative_intensity": 0, "raman_active": false, "kinetic_energy": "F 90%", "motion": "bends AuF₄ groups"}, {"frequency_cm-1": 259, "symmetry": "Ag", "relative_intensity": null, "raman_active": true, "kinetic_energy": "F 89%", "motion": "bends AuF₄ groups"}, {"frequency_cm-1": 261, "symmetry": "Bu (⊥ b)", "relative_intensity": 2, "raman_active": false, "kinetic_energy": "F 88%", "motion": "bends AuF₄ groups"}, {"frequency_cm-1": 263, "symmetry": "Bg", "relative_intensity": null, "raman_active": true, "kinetic_energy": "F 97%", "motion": "bends AuF₄ groups"}, {"frequency_cm-1": 267, "symmetry": "Bg", "relative_intensity": null, "raman_active": true, "kinetic_energy": "F 80%", "motion": "bends AuF₄ groups"}, {"frequency_cm-1": 273, "symmetry": "Ag", "relative_intensity": null, "raman_active": true, "kinetic_energy": "F 96%", "motion": "bends AuF₄ groups"}, {"frequency_cm-1": 274, "symmetry": "Au (∥ b)", "relative_intensity": 0, "raman_active": false, "kinetic_energy": "F 87%", "motion": "bends AuF₄ groups"}, {"frequency_cm-1": 279, "symmetry": "Bg", "relative_intensity": null, "raman_active": true, "kinetic_energy": "F 93%", "motion": "bends AuF₄ groups"}, {"frequency_cm-1": 283, "symmetry": "Bu (⊥ b)", "relative_intensity": 0, "raman_active": false, "kinetic_energy": "F 89%", "motion": "bends AuF₄ groups"}, {"frequency_cm-1": 283, "symmetry": "Ag", "relative_intensity": null, "raman_active": true, "kinetic_energy": "F 95%", "motion": "bends AuF₄ groups"}, {"frequency_cm-1": 285, "symmetry": "Au (∥ b)", "relative_intensity": 2, "raman_active": false, "kinetic_energy": "F 90%", "motion": "bends AuF₄ groups"}, {"frequency_cm-1": 292, "symmetry": "Bg", "relative_intensity": null, "raman_active": true, "kinetic_energy": "F 86%", "motion": "bends AuF₄ groups"}, {"frequency_cm-1": 293, "symmetry": "Ag", "relative_intensity": null, "raman_active": true, "kinetic_energy": "F 89%", "motion": "bends AuF₄ groups"}, {"frequency_cm-1": 294, "symmetry": "Bu (⊥ b)", "relative_intensity": 1, "raman_active": false, "kinetic_energy": "F 92%", "motion": "bends AuF₄ groups"}, {"frequency_cm-1": 295, "symmetry": "Bg", "relative_intensity": null, "raman_active": true, "kinetic_energy": "F 81%", "motion": "bends AuF₄ groups"}, {"frequency_cm-1": 295, "symmetry": "Ag", "relative_intensity": null, "raman_active": true, "kinetic_energy": "F 88%", "motion": "bends AuF₄ groups"}, {"frequency_cm-1": 301, "symmetry": "Au (∥ b)", "relative_intensity": 5, "raman_active": false, "kinetic_energy": "F 82%", "motion": "bends AuF₄ groups"}, {"frequency_cm-1": 302, "symmetry": "Bu (⊥ b)", "relative_intensity": 0, "raman_active": false, "kinetic_energy": "F 98%", "motion": "bends AuF₄ groups"}, {"frequency_cm-1": 305, "symmetry": "Au (∥ b)", "relative_intensity": 0, "raman_active": false, "kinetic_energy": "F 99%", "motion": "bends AuF₄ groups"}, {"frequency_cm-1": 309, "symmetry": "Bg", "relative_intensity": null, "raman_active": true, "kinetic_energy": "F 87%", "motion": "bends AuF₄ groups"}, {"frequency_cm-1": 310, "symmetry": "Ag", "relative_intensity": null, "raman_active": true, "kinetic_energy": "F 89%", "motion": "bends AuF₄ groups"}, {"frequency_cm-1": 334, "symmetry": "Bu (⊥ b)", "relative_intensity": 0, "raman_active": false, "kinetic_energy": "F 100%"}, {"frequency_cm-1": 336, "symmetry": "Au (∥ b)", "relative_intensity": 0, "raman_active": false, "kinetic_energy": "F 99%"}, {"frequency_cm-1": 485, "symmetry": "Bu (⊥ b)", "relative_intensity": 14, "raman_active": false, "kinetic_energy": "F 94%", "motion": "stretches Y–F"}, {"frequency_cm-1": 485, "symmetry": "Au (∥ b)", "relative_intensity": 7, "raman_active": false, "kinetic_energy": "F 93%", "motion": "stretches Y–F"}, {"frequency_cm-1": 542, "symmetry": "Bg", "relative_intensity": null, "raman_active": true, "kinetic_energy": "F 98%", "motion": "stretches Au–F antisymmetrically"}, {"frequency_cm-1": 544, "symmetry": "Ag", "relative_intensity": null, "raman_active": true, "kinetic_energy": "F 98%", "motion": "stretches Au–F antisymmetrically"}, {"frequency_cm-1": 547, "symmetry": "Bu (⊥ b)", "relative_intensity": 14, "raman_active": false, "kinetic_energy": "F 97%", "motion": "stretches Au–F antisymmetrically"}, {"frequency_cm-1": 551, "symmetry": "Au (∥ b)", "relative_intensity": 5, "raman_active": false, "kinetic_energy": "F 95%", "motion": "stretches Au–F antisymmetrically"}, {"frequency_cm-1": 551, "symmetry": "Bg", "relative_intensity": null, "raman_active": true, "kinetic_energy": "F 95%", "motion": "stretches Au–F antisymmetrically"}, {"frequency_cm-1": 553, "symmetry": "Ag", "relative_intensity": null, "raman_active": true, "kinetic_energy": "F 95%", "motion": "stretches Au–F antisymmetrically"}, {"frequency_cm-1": 554, "symmetry": "Bu (⊥ b)", "relative_intensity": 14, "raman_active": false, "kinetic_energy": "F 97%", "motion": "stretches Au–F antisymmetrically"}, {"frequency_cm-1": 556, "symmetry": "Bg", "relative_intensity": null, "raman_active": true, "kinetic_energy": "F 93%", "motion": "stretches Au–F antisymmetrically"}, {"frequency_cm-1": 560, "symmetry": "Bu (⊥ b)", "relative_intensity": 16, "raman_active": false, "kinetic_energy": "F 86%", "motion": "stretches Au–F antisymmetrically"}, {"frequency_cm-1": 564, "symmetry": "Au (∥ b)", "relative_intensity": 0, "raman_active": false, "kinetic_energy": "F 99%", "motion": "stretches Au–F antisymmetrically"}, {"frequency_cm-1": 569, "symmetry": "Ag", "relative_intensity": null, "raman_active": true, "kinetic_energy": "F 88%", "motion": "stretches Au–F antisymmetrically"}, {"frequency_cm-1": 569, "symmetry": "Au (∥ b)", "relative_intensity": 100, "raman_active": false, "kinetic_energy": "F 87%", "motion": "stretches Au–F antisymmetrically"}, {"frequency_cm-1": 570, "symmetry": "Bg", "relative_intensity": null, "raman_active": true, "kinetic_energy": "F 92%", "motion": "stretches Au–F"}, {"frequency_cm-1": 571, "symmetry": "Ag", "relative_intensity": null, "raman_active": true, "kinetic_energy": "F 91%", "motion": "stretches Au–F"}, {"frequency_cm-1": 572, "symmetry": "Bu (⊥ b)", "relative_intensity": 34, "raman_active": false, "kinetic_energy": "F 92%", "motion": "stretches Au–F"}, {"frequency_cm-1": 575, "symmetry": "Au (∥ b)", "relative_intensity": 56, "raman_active": false, "kinetic_energy": "F 90%", "motion": "stretches Au–F"}, {"frequency_cm-1": 580, "symmetry": "Au (∥ b)", "relative_intensity": 0, "raman_active": false, "kinetic_energy": "F 88%", "motion": "stretches Au–F antisymmetrically"}, {"frequency_cm-1": 581, "symmetry": "Bg", "relative_intensity": null, "raman_active": true, "kinetic_energy": "F 85%", "motion": "stretches Au–F antisymmetrically"}, {"frequency_cm-1": 586, "symmetry": "Au (∥ b)", "relative_intensity": 20, "raman_active": false, "kinetic_energy": "F 92%", "motion": "stretches Au–F"}, {"frequency_cm-1": 587, "symmetry": "Bg", "relative_intensity": null, "raman_active": true, "kinetic_energy": "F 90%", "motion": "stretches Au–F antisymmetrically"}, {"frequency_cm-1": 587, "symmetry": "Bu (⊥ b)", "relative_intensity": 51, "raman_active": false, "kinetic_energy": "F 87%", "motion": "stretches Au–F antisymmetrically"}, {"frequency_cm-1": 589, "symmetry": "Ag", "relative_intensity": null, "raman_active": true, "kinetic_energy": "F 92%", "motion": "stretches Au–F"}, {"frequency_cm-1": 590, "symmetry": "Ag", "relative_intensity": null, "raman_active": true, "kinetic_energy": "F 87%", "motion": "stretches Au–F antisymmetrically"}, {"frequency_cm-1": 592, "symmetry": "Bu (⊥ b)", "relative_intensity": 27, "raman_active": false, "kinetic_energy": "F 91%", "motion": "stretches Au–F antisymmetrically"}, {"frequency_cm-1": 601, "symmetry": "Bu (⊥ b)", "relative_intensity": 38, "raman_active": false, "kinetic_energy": "F 92%", "motion": "stretches Au–F"}, {"frequency_cm-1": 602, "symmetry": "Bg", "relative_intensity": null, "raman_active": true, "kinetic_energy": "F 90%", "motion": "stretches Au–F antisymmetrically"}, {"frequency_cm-1": 604, "symmetry": "Ag", "relative_intensity": null, "raman_active": true, "kinetic_energy": "F 89%", "motion": "stretches Au–F antisymmetrically"}, {"frequency_cm-1": 606, "symmetry": "Bu (⊥ b)", "relative_intensity": 80, "raman_active": false, "kinetic_energy": "F 92%", "motion": "stretches Au–F"}, {"frequency_cm-1": 607, "symmetry": "Ag", "relative_intensity": null, "raman_active": true, "kinetic_energy": "F 93%", "motion": "stretches Au–F"}, {"frequency_cm-1": 610, "symmetry": "Bg", "relative_intensity": null, "raman_active": true, "kinetic_energy": "F 98%", "motion": "stretches Au–F"}, {"frequency_cm-1": 611, "symmetry": "Au (∥ b)", "relative_intensity": 9, "raman_active": false, "kinetic_energy": "F 93%", "motion": "stretches Au–F"}, {"frequency_cm-1": 614, "symmetry": "Au (∥ b)", "relative_intensity": 5, "raman_active": false, "kinetic_energy": "F 92%", "motion": "stretches Au–F"}, {"frequency_cm-1": 616, "symmetry": "Bu (⊥ b)", "relative_intensity": 13, "raman_active": false, "kinetic_energy": "F 92%", "motion": "stretches Au–F"}, {"frequency_cm-1": 616, "symmetry": "Ag", "relative_intensity": null, "raman_active": true, "kinetic_energy": "F 91%", "motion": "stretches Au–F"}, {"frequency_cm-1": 619, "symmetry": "Au (∥ b)", "relative_intensity": 5, "raman_active": false, "kinetic_energy": "F 95%", "motion": "stretches Au–F"}, {"frequency_cm-1": 620, "symmetry": "Bg", "relative_intensity": null, "raman_active": true, "kinetic_energy": "F 91%", "motion": "stretches Au–F"}, {"frequency_cm-1": 632, "symmetry": "Bu (⊥ b)", "relative_intensity": 13, "raman_active": false, "kinetic_energy": "F 95%", "motion": "stretches Au–F antisymmetrically"}, {"frequency_cm-1": 635, "symmetry": "Ag", "relative_intensity": null, "raman_active": true, "kinetic_energy": "F 97%", "motion": "stretches Au–F"}, {"frequency_cm-1": 657, "symmetry": "Au (∥ b)", "relative_intensity": 0, "raman_active": false, "kinetic_energy": "F 90%", "motion": "stretches Au–F antisymmetrically"}, {"frequency_cm-1": 661, "symmetry": "Bg", "relative_intensity": null, "raman_active": true, "kinetic_energy": "F 88%", "motion": "stretches Au–F antisymmetrically"}]}, "structure": {"cell": {"a": 9.006, "b": 7.952, "c": 14.763, "beta": 126.43}, "sites": [["Y", "4g", 0.3137, 0.3296, 0.4983], ["Au", "2e", 0, 0.9738, 0.25], ["Au", "4g", 0.1931, 0.4387, 0.7072], ["Au", "4g", 0.3728, 0.1736, 0.0976], ["F", "2b", 0.5, 0.5, 0], ["F", "4g", 0.0342, 0.46, 0.416], ["F", "4g", 0.101, 0.1983, 0.8619], ["F", "4g", 0.1028, 0.1422, 0.369], ["F", "4g", 0.1939, 0.2953, 0.6018], ["F", "4g", 0.1922, 0.4145, 0.311], ["F", "4g", 0.2437, 0.1636, 0.1628], ["F", "4g", 0.3608, 0.417, 0.1056], ["F", "4g", 0.3789, 0.0681, 0.5913], ["F", "4g", 0.4135, 0.3198, 0.8224], ["F", "4g", 0.4826, 0.1739, 0.4621]], "relaxed_in": "r²SCAN", "starting_structure": "a measured one from the Crystallography Open Database"}, "ground_state": {"method": "r²SCAN", "program": "dft", "energy_above_hull_meV_per_atom": 0, "magnetic_order": "none"}, "notes_on_the_results": {"notes": ["The Born charges, as means over directions and each element's atoms, are 4.55 for Y, 2.30 for Au and −0.98 for F. A line's dipole needn't follow from the mean Born charges, since their principal values run from 0.86 to 3.10 for Au and from −2.41 to −0.37 for F.", "The lowest vibration at Γ, at 10i cm⁻¹, is too near zero to tell whether the crystal would distort.", "The remaining notes are on the crystal's structure and ground state.", "The ground state's band edges weren't searched for again with spin–orbit coupling, so its gap with that may be too wide."]}, "run_times": {"this_property": ["r²SCAN DFPT Γ-point phonons, permittivity and Born charges with their ground state (56 atoms, 24 k-points, further k-points of its own for the field's response): 10 min on 16 vCPUs (AMD EPYC)."]}}